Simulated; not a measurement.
{"fragment": "CH3", "formula": "CH3", "face": "RuAl(100)", "about": "Part of a network of reactions for the thermal atomic layer deposition of RuAl on itself. The slab was cut from the crystal at rev-vdW-DF2's lattice (a = 2.993 Å), and is 8.8 Å thick, with its lowest 57% of atoms held and Al outermost. In rev-vdW-DF2 it had the lowest surface energy of 8 endings of 5 low-index faces that aren't polar, each in its smallest cell, at chemical potentials midway between those of the film's equilibria with its two neighbouring solids. In rev-vdW-DF2's tests of this slab with Cl, CO and an adatom, a finer k-mesh than the energies' moved an energy of adsorption by up to 0.02 eV (0.9%), a wider cell (where the site was the same) by 0.02 eV (0.9%), and more held layers by 0.02 eV (1.2%), where the percentages are of those energies' mean size.", "method": "Plane-wave PAW DFT. rev-vdW-DF2 made the structures and vibrations, from starts that learned potentials proposed, and r²SCAN+rVV10, optB88-vdW and RPBE are single points on those structures. optB88-vdW is close kin to rev-vdW-DF2, so their agreement shows little, and RPBE has no dispersion, so it binds large fragments too weakly. A star marks what is adsorbed. Each fragment is alone in its cell on a clean face, where a film that grows is crowded and rough. Energies are electronic, with no zero-point energy unless they say so. The slab is Al48Ru36, with its lowest 48 atoms held, in a cell of 1.07 nm² by 25 Å, with a dipole correction. Its k-mesh is 2×2 shifted for structures and 3×3 for energies, which are extrapolated from a Gaussian smearing of 0.2 eV. Each energy had a search for lower electronic states. rev-vdW-DF2's also tested for a magnet, and the other methods have spin only where it found one. Free molecules and solids were relaxed in rev-vdW-DF2 too, in cells and meshes of their own, and each method has one cutoff for them and the slab. Atoms count as bonded within 1.22 times the sum of their covalent radii plus 0.1 Å, and hollows of different stacking aren't told apart. Wavenumbers are with the slab held still, so by the reduced mass the stretch of a bond to one of its atoms is too low, by up to about half where that atom is much the lighter.", "search": "The learned potential PET-MAD relaxed 32 starts, which were made by docking it at random sites. It then tried 16 changes to the lowest. Another learned potential relaxed 96 more starts. DFT relaxed 2 of the proposed structures.", "known_errors": ["Against 9 binding energies of H, O and small molecules on Ru, Rh and Ir, derived from measurements, the mean absolute error was 0.33 eV (29% of the mean size) in rev-vdW-DF2, 0.49 (43%) in r²SCAN+rVV10, 0.33 (29%) in optB88-vdW and 0.29 (25%) in RPBE. In rev-vdW-DF2, all of them were too strong. RPBE's error is mostly that of NH₃ and two alkanes, which it binds too weakly or not at all. In rev-vdW-DF2, 7 differences between them of over 0.2 eV (0.61 on average) were 25% off, and 100% had the right sign. So rev-vdW-DF2 missed our pass mark (0.2 eV and 25%, with differences under 50% off and 85% right in sign). Trends between faces are barely tested. No measured case had a halogen, a precursor or a large ligand, or was on Mo or a compound.", "A random 75 early fragments were searched again, about three times as hard and from another seed. In rev-vdW-DF2 that found a state over 0.1 eV lower (3% of a mean formation energy) in 6 of them, by at most 0.8 eV. The larger ones among them had had about 50 to 65 starts on PET-MAD, where later ones have 112."], "adsorption_energy_eV": {"reaction": "CH3(g) → CH3*", "unpaired_electrons_in_the_gas": 1, "rev-vdW-DF2": -2.35, "r²SCAN+rVV10": -2.12, "optB88-vdW": -2.38, "RPBE": -2.03, "range": "0.35 eV, 16% of their mean size (0.26 eV without RPBE)", "signs": "agree"}, "formation_energy_eV": {"reaction": "CH4(g) → CH3* + 0.5 H2(g)", "rev-vdW-DF2": 0.11, "r²SCAN+rVV10": 0.22, "optB88-vdW": 0.03, "RPBE": 0.34, "range": "0.31 eV, 177% of their mean size (0.19 eV without RPBE)", "signs": "too near zero to tell"}, "desorption": {"about": "Whole, by detailed balance with an ideal gas, assuming that every collision sticks with no barrier, on 15 sites a nm². It may react sooner. The adsorbate's atoms vibrate harmonically on a rigid slab, with imaginary modes and those under 50 cm⁻¹ raised to that, which understates the entropy of what is loosely bound.", "°C": [200, 300, 400], "rev-vdW-DF2_zero_point_change_on_adsorbing_eV": 0.13, "free_energy_of_adsorption_at_10_Pa_eV": {"rev-vdW-DF2": [-1.19, -0.97, -0.75], "r²SCAN+rVV10": [-0.96, -0.74, -0.52], "optB88-vdW": [-1.22, -1.0, -0.78], "RPBE": [-0.87, -0.65, -0.43]}, "log10_rate_constant_per_s": {"rev-vdW-DF2": [-8.4, -4.3, -1.4], "r²SCAN+rVV10": [-5.9, -2.2, 0.3], "optB88-vdW": [-8.7, -4.5, -1.6], "RPBE": [-5.0, -1.5, 1.0], "range": [3.7, 3.0, 2.6], "range_without_RPBE": [2.8, 2.3, 1.9]}}, "in_rev-vdW-DF2": {"bonded": "C to 1 Al", "bonds_to_the_slab_Å": {"C1–Al(s)": [2.01]}, "own_bonds_Å": {"C1–H2": 1.1, "C1–H3": 1.1, "C1–H4": 1.1}, "bader_charge_e": -0.8, "bader_charges_e": {"C1": -0.69, "H2": -0.04, "H3": -0.04, "H4": -0.04}, "work_function_eV": {"clean": 3.36, "with_it": 3.73}, "largest_move_of_a_slab_atom_Å": 0.33, "wavenumbers_cm-1": "19 109 115 461 611 613 1166 1392 1400 2897 2966 2967", "structure_Å": "C1 0.00 0.00 2.34; H2 0.13 -1.01 2.75; H3 0.81 0.62 2.75; H4 -0.95 0.39 2.75; Al(s) 0.00 -0.01 0.33"}, "run_times": ["a search for a fragment's poses with the learned potential PET-MAD (88 atoms): 96 s on 16 vCPUs (Intel Xeon).", "relaxations with a learned potential, and not DFT (88 atoms): 9 s on one shared H100.", "rev-vdW-DF2 relaxation of a slab, 3 runs (84 to 88 atoms): 28 to 88 s each on 16 vCPUs (AMD EPYC).", "rev-vdW-DF2 single point on a slab, with a search for lower electronic states, 3 runs (84 to 88 atoms): 19 to 257 s each on 16 vCPUs (AMD EPYC).", "r²SCAN+rVV10 single point on a slab, with a search for lower electronic states, 2 runs (84 to 88 atoms): 89 to 179 s each on 16 vCPUs (AMD EPYC).", "optB88-vdW single point on a slab, with a search for lower electronic states, 2 runs (84 to 88 atoms): 42 to 52 s each on 16 vCPUs (AMD EPYC).", "RPBE single point on a slab, with a search for lower electronic states, 2 runs (84 to 88 atoms): 21 to 38 s each on 16 vCPUs (AMD EPYC).", "rev-vdW-DF2 force constants of an adsorbate by finite differences in the DFT code (88 atoms): 379 s on 16 vCPUs (AMD EPYC)."]}